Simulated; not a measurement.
{"formula": "La6As5Se", "space_group": "C2/m", "property": "Bader charges", "method": {"name": "r²SCAN+rVV10, with Bader's analysis of the density", "program": "our DFT code", "known_error": "In our tests on over 100 crystals, our DFT code's and VASP's mean charges of an element differed by 0.01 e in the median, and by about 0.3 e at most, in perchlorates, where our DFT code's match a calculation with all the electrons."}, "notes": ["A Bader charge is not an oxidation state: in a salt it's usually smaller, and in an alloy it also counts how the atoms share the space.", "Our own script averages the atoms' charges, and gives any maximum of the density on a bond between two like atoms of a non-metal or metalloid to those atoms.", "Electrons between the atoms, as in an electride, count as an atom's unless the density has a maximum there."], "structure": {"cell": {"a": 7.541, "b": 13.068, "c": 7.54, "beta": 109.47}, "sites": [["La", "4i", 0.2466, 0, 0.7529], ["La", "8j", 0.2469, 0.1689, 0.2474], ["As", "2a", 0, 0, 0], ["As", "4g", 0, 0.3345, 0], ["As", "4h", 0, 0.1669, 0.5], ["Se", "2d", 0, 0.5, 0.5]], "relaxed_in": "r²SCAN+rVV10", "starting_structure": "a calculated one from the Alexandria database"}, "values": {"mean_charges_e": {"La": 1.66, "As": -1.72, "Se": -1.39}, "mean_basin_volumes_Å3": {"La": 23.0, "As": 35.6, "Se": 34.1}}, "ground_state": {"method": "r²SCAN+rVV10", "program": "our DFT code", "energy_above_hull_meV_per_atom": 0, "magnetic_order": "none"}, "run_times": {"this_property": ["Our DFT code, r²SCAN+rVV10 single point with Bader charges (12 atoms, 294 k-points): 26 s on 16 vCPUs (AMD EPYC)."]}}